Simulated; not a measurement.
{"material": "Cu(001) on SrMoO₄(112) (scheelite structure)", "family": "metal films on oxides and halides", "design": {"metal": "Cu(001)", "substrate": "SrMoO4(112)"}, "interface": "Cu(001) on SrMoO₄(112) (scheelite structure)", "metal_structure": "fcc", "model": "A clean film on a clean face, at 0 K. It is strained to a common cell with at least six of its atoms to a layer, and never to a smaller one or a multiple of that, even where the two lattices match, so it usually meets the face at many different sites. The work of adhesion is the work to part them, or twice the metal's surface energy if that is less. The contact angle follows from it by the Young–Dupré equation.", "method": "r²SCAN+rVV10 with PAW at 450 eV, in the DFT code. The learned potential PET-MAD searched for the face's reconstruction and the film's placing, and DFT relaxed the lowest that it found, with the ceramic's lower half held and the film's outer layers rigid. There is no dipole correction. Each material's crystal and surface energy, and an insulator's band edges, were calculated once beforehand, and aren't among this design's timed runs.", "check_against_measurements": {"summary": "The work of adhesion was compared with published wetting, mostly read at second hand (Harding 1970, Ogino 1973, Li 1992, Gladkikh 2015, and others). Nearly all is of liquid drops, whose works were divided by 0.78, the median ratio of the liquids' measured tensions to the calculated surface energies. On 46 pairs, changes were 0.73 J/m² off, against 0.84 for predicting none, but changes of substrate alone were no better than predicting none, and Fe, Co and Ni on silica came out about 1 J/m² too low. So the least change is supported only for a change of metal. A single contact angle, fitted to all pairs, does better, at 0.60. Pairs that reacted in the laboratory were left out, though some are allowed here, such as Ti on MgO. The angle was not scored, and the height and the barrier are unchecked. Three pairs that were found later, on Y₂O₃ and BaTiO₃, were missed by 0.4 to 0.6 J/m², and leave those figures nearly as they are. Only 16 of the listed crystals were compared, so the rest are unchecked, as are films of Sb, Bi and compounds.", "properties": {"work of adhesion": {"bar": "missed, with an error in a change of 0.73 J/m² where at most 0.45 was allowed, and 73% of signs right where 80% were needed", "least_change_taken_as_resolved": "0.8 J/m²"}}, "failed": {"a work of adhesion's change between two substrates": "an error in a change of 0.68 J/m², against a bar of 0.45 and 0.60 for predicting no change"}}, "known_limit": "The work to part is the strained film's, while the metal's surface energy is the unstrained one. The contact angle, the cap on the work of adhesion and any interface energy therefore mix the two, and may be biased where the strain changes the film's area by over 5%, as it does in this cell. The size of that bias wasn't calculated.", "warnings": ["A barrier below about 1 eV may be no barrier at all, since r²SCAN's Fermi level stops near its own conduction edge, which lies up to 0.8 eV below HSE06's.", "There is no Hubbard U, and no spin unless the metal is a magnet, so electrons that pass to the oxide's cations are poorly described."], "caution": "Some of these results are doubtful; see the notes after them.", "work_of_adhesion_J_per_m2": 0.84, "work_to_part_J_per_m2": 0.84, "work_to_part_before_sides_relax_J_per_m2": 1.01, "work_to_part_by_PET_MAD_J_per_m2": 0.69, "given_back_as_sides_relax_J_per_m2": {"film": 0.05, "ceramic": 0.12}, "contact_angle_degrees": 126, "metal_surface_energy_J_per_m2": 2.02, "ceramic_surface_energy_mean_of_both_faces_J_per_m2": 0.75, "first_layer_above_highest_ceramic_atom_angstrom": 1.38, "first_layer_to_nearest_ceramic_atom": {"Cu–O": {"least_angstrom": 2.04, "mean_angstrom": 2.68, "film_atoms": 9, "film_atoms_near_the_least": 5, "near_means_within_angstrom": 0.35}, "Cu–Sr": {"least_angstrom": 3.17, "mean_angstrom": 3.71, "film_atoms": 9, "film_atoms_near_the_least": 4, "near_means_within_angstrom": 0.35}, "Cu–Mo": {"least_angstrom": 3.27, "mean_angstrom": 3.85, "film_atoms": 9, "film_atoms_near_the_least": 5, "near_means_within_angstrom": 0.35}}, "in_the_top_angstrom_of_a_cell_of_the_bare_face": "2 O", "area_angstrom2": 53.8, "film_principal_strains": [0.0081, -0.0652], "angle_as_laid_between_film_shortest_in_plane_bond_and_face_shortest_repeat_degrees": 0.0, "k_mesh": [4, 4, 1], "electron_barrier_with_HSE06_edges_eV": 0.86, "ceramic_HSE06_gap_on_its_mesh_eV": 5.23, "barrier_range_over_the_middle_atoms_eV": 0.58, "barrier_definition": "The bulk's HSE06 conduction edge, lined up on the electrostatic potential at the slab's middle atoms, less the slab's r²SCAN+rVV10 Fermi level. The range is the span of those atoms' line-ups. That span is between single sites of a thin, relaxed slab, and isn't the mean's error. In 173 test designs the innermost atoms alone moved the mean by at most about 0.25 eV.", "bulk_HSE06_and_r2SCAN_edges_seconds_on_16_CPUs": 236, "crystals": ["SrMoO₄ is indexed in I41/a, with a = 5.385 Å, c = 11.894 Å, as DFT relaxed it. It started from the Crystallography Open Database's entry 4001303, which PET-MAD relaxed first."], "structure_relaxed_by_PET_MAD": {"cell_angstrom": [[0.0, 7.061, 0.0], [-7.615, 0.0, 0.0], [0.0, 0.0, 27.865]], "elements": ["O", "O", "O", "O", "Sr", "Mo", "Sr", "Mo", "O", "O", "O", "O", "O", "O", "O", "O", "Mo", "Sr", "Sr", "Mo", "O", "O", "O", "O", "O", "O", "O", "O", "Sr", "Mo", "Sr", "Mo", "O", "O", "O", "O", "Cu", "Cu", "Cu", "Cu", "Cu", "Cu", "Cu", "Cu", "Cu", "Cu", "Cu", "Cu", "Cu", "Cu", "Cu", "Cu", "Cu", "Cu", "Cu", "Cu", "Cu", "Cu", "Cu", "Cu", "Cu", "Cu", "Cu", "Cu", "Cu", "Cu", "Cu", "Cu", "Cu", "Cu", "Cu", "Cu"], "positions_angstrom": [[-1.672, 6.29, 5.5], [-1.371, 2.441, 6.338], [-7.15, 4.608, 6.568], [-6.095, 1.98, 6.823], [-3.707, 2.868, 7.239], [-1.956, 6.493, 7.163], [-5.834, 6.58, 7.258], [-7.544, 3.004, 7.159], [-3.451, 0.44, 7.301], [-2.409, 4.9, 7.852], [-0.489, 0.089, 7.988], [-5.3, 4.401, 8.649], [-0.297, 3.024, 8.914], [-5.249, 0.282, 9.538], [-3.442, 2.499, 9.692], [-2.374, 6.943, 10.152], [-5.711, 4.433, 10.372], [0.0, 0.902, 10.372], [-1.904, 4.433, 10.372], [-3.808, 0.902, 10.372], [-7.134, 5.461, 10.681], [-6.073, 2.839, 11.092], [-4.282, 5.033, 11.246], [-1.573, 2.31, 11.898], [-4.166, 0.929, 12.128], [-1.461, 5.249, 12.788], [-7.198, 0.437, 12.942], [-6.138, 4.895, 13.455], [-3.776, 5.866, 13.6], [-1.958, 2.351, 13.622], [-5.755, 2.419, 13.535], [-7.608, 5.886, 13.562], [-3.402, 3.363, 13.884], [-2.32, 0.756, 14.33], [-0.516, 3.021, 14.444], [-0.338, 6.059, 15.309], [-6.611, 5.422, 16.96], [-4.14, 5.493, 16.949], [-9.254, 5.429, 16.921], [-8.014, 3.129, 16.478], [-5.465, 3.179, 16.655], [-10.619, 3.261, 16.564], [-7.769, 7.705, 16.594], [-5.258, 7.744, 16.566], [-10.401, 7.771, 16.43], [-7.969, 6.695, 18.771], [-5.431, 6.737, 18.754], [-2.871, 6.773, 18.685], [-7.942, 4.163, 18.696], [-5.402, 4.233, 18.78], [-2.848, 4.23, 18.743], [-9.204, 1.92, 18.31], [-6.69, 1.923, 18.371], [-4.095, 1.937, 18.378], [-6.687, 5.47, 20.584], [-4.148, 5.47, 20.584], [-9.225, 5.47, 20.584], [-6.687, 3.116, 20.584], [-4.148, 3.116, 20.584], [-9.225, 3.116, 20.584], [-6.687, 7.823, 20.584], [-4.148, 7.823, 20.584], [-9.225, 7.823, 20.584], [-7.956, 6.646, 22.365], [-5.418, 6.646, 22.365], [-2.879, 6.646, 22.365], [-7.956, 4.293, 22.365], [-5.418, 4.293, 22.365], [-2.879, 4.293, 22.365], [-7.956, 1.939, 22.365], [-5.418, 1.939, 22.365], [-2.879, 1.939, 22.365]]}, "structure_relaxed_by_DFT": {"cell_angstrom": [[0.0, 7.061, 0.0], [-7.615, 0.0, 0.0], [0.0, 0.0, 27.865]], "elements": ["O", "O", "O", "O", "Sr", "Mo", "Sr", "Mo", "O", "O", "O", "O", "O", "O", "O", "O", "Mo", "Sr", "Sr", "Mo", "O", "O", "O", "O", "O", "O", "O", "O", "Sr", "Mo", "Sr", "Mo", "O", "O", "O", "O", "Cu", "Cu", "Cu", "Cu", "Cu", "Cu", "Cu", "Cu", "Cu", "Cu", "Cu", "Cu", "Cu", "Cu", "Cu", "Cu", "Cu", "Cu", "Cu", "Cu", "Cu", "Cu", "Cu", "Cu", "Cu", "Cu", "Cu", "Cu", "Cu", "Cu", "Cu", "Cu", "Cu", "Cu", "Cu", "Cu"], "positions_angstrom": [[-1.672, 6.29, 5.5], [-1.371, 2.441, 6.338], [-7.15, 4.608, 6.568], [-6.095, 1.98, 6.823], [-3.707, 2.868, 7.239], [-1.956, 6.493, 7.163], [-5.834, 6.58, 7.258], [-7.544, 3.004, 7.159], [-3.451, 0.44, 7.301], [-2.409, 4.9, 7.852], [-0.489, 0.089, 7.988], [-5.3, 4.401, 8.649], [-0.297, 3.024, 8.914], [-5.249, 0.282, 9.538], [-3.442, 2.499, 9.692], [-2.374, 6.943, 10.152], [-5.711, 4.433, 10.372], [0.0, 0.902, 10.372], [-1.904, 4.433, 10.372], [-3.808, 0.902, 10.372], [-7.145, 5.46, 10.611], [-6.064, 2.836, 11.065], [-4.287, 5.056, 11.227], [-1.567, 2.31, 11.829], [-4.174, 0.938, 12.111], [-1.472, 5.294, 12.731], [-7.176, 0.454, 12.892], [-6.154, 4.892, 13.374], [-3.777, 5.853, 13.635], [-1.959, 2.35, 13.562], [-5.768, 2.431, 13.567], [-7.611, 5.906, 13.522], [-3.399, 3.369, 13.83], [-2.32, 0.763, 14.29], [-0.532, 3.013, 14.412], [-0.31, 6.062, 15.266], [-6.599, 5.424, 16.902], [-4.139, 5.5, 16.907], [-9.264, 5.434, 16.897], [-7.981, 3.142, 16.439], [-5.427, 3.194, 16.62], [-10.585, 3.266, 16.538], [-7.807, 7.704, 16.561], [-5.297, 7.754, 16.544], [-10.439, 7.766, 16.392], [-7.958, 6.69, 18.724], [-5.426, 6.73, 18.72], [-2.867, 6.767, 18.653], [-7.936, 4.171, 18.653], [-5.406, 4.233, 18.743], [-2.851, 4.231, 18.712], [-9.205, 1.921, 18.263], [-6.682, 1.921, 18.324], [-4.092, 1.934, 18.339], [-6.68, 5.467, 20.534], [-4.142, 5.467, 20.534], [-9.219, 5.467, 20.534], [-6.68, 3.113, 20.534], [-4.142, 3.113, 20.534], [-9.219, 3.113, 20.534], [-6.68, 7.82, 20.534], [-4.142, 7.82, 20.534], [-9.219, 7.82, 20.534], [-7.95, 6.644, 22.315], [-5.411, 6.644, 22.315], [-2.873, 6.644, 22.315], [-7.95, 4.29, 22.315], [-5.411, 4.29, 22.315], [-2.873, 4.29, 22.315], [-7.95, 1.936, 22.315], [-5.411, 1.936, 22.315], [-2.873, 1.936, 22.315]]}, "notes_on_the_results": {"warnings": ["The first layer's atoms have moved sideways against one another by 0.6 Å in rms, so that layer has turned or rearranged under the rest of the film, and the results are for that structure. In PET-MAD this placing takes 0.69 J/m² to part, against a median of 0.67 for all 16."]}, "run_times": ["search of a film's placings with PET-MAD (72 atoms): 100 s on 16 vCPUs (AMD EPYC).", "r²SCAN+rVV10 relaxation of a slab, 5 runs (36 to 72 atoms): 47 to 172 s each on 16 vCPUs (AMD EPYC, Intel Xeon).", "r²SCAN+rVV10 levels of a slab (72 atoms): 76 s on 16 vCPUs (Intel Xeon)."]}